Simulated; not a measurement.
{"subject": "Diffusion of one Pb adatom on bare CoSi₂(111), ending in a Si–Co–Si trilayer", "series": ["Adatoms on bare CoSi₂(111), ending in a Si–Co–Si trilayer, in which the adatom changes", "Pb adatoms on bare faces of compounds and semiconductors, in which the substrate changes"], "substrate": "The cell has Co₂₇Si₅₄ and one adatom, in 11.26 × 11.26 Å at 120°, and is 23.1 Å high. The slab was cut from the bulk crystal, with 3 Si–Co–Si trilayers. The lowest is held at the bulk's places. Its lattice constants are r²SCAN+rVV10's. The clean slab was relaxed in each semilocal method, also from one random shake, which found nothing lower by over 0.02 eV.", "method": {"r²SCAN+rVV10": "Plane-wave PAW in the DFT code, with a cutoff of 510 eV (the middle of a smooth one), 3 × 3 k-points centred on Γ, Gaussian smearing of 0.15 eV extrapolated to zero, and a dipole correction. Sites and saddles were run without spin, unless a test of each found a lower magnetic state. Each site and saddle is converged to 0.03 eV/Å on DFT's own forces, and each saddle's DFT curvature along its path is negative or nearly zero, unless a doubt says otherwise. Forces had an SCF tolerance of 1e-6 eV an atom, which is looser than the default. Each energy had the default, and the program's search for lower electronic states.", "rev-vdW-DF2": "Converged in the same way in the same cell, with a cutoff of 420 eV. Its points began at r²SCAN+rVV10's, and it had no search of its own for other sites or paths.", "RPBE": "Converged in the same way in the same cell, with a cutoff of 420 eV. Its points began at r²SCAN+rVV10's, and it had no search of its own for other sites or paths.", "search": "The learned potential PET-OMat-S v1.0.0 and then PET-MAD-S v1.6.0, corrected to this case's 13 r²SCAN+rVV10 points, proposed the structures. From 7 unlike places it found 2 sites and traced 1 path between sites. Exchange with the surface's atoms isn't covered. Every energy here is DFT's, but which sites a saddle joins, and the stability of each point in other directions, rest on that corrected potential.", "left_out": "The energies have no zero-point or thermal part, and no spin–orbit coupling. The cell is neutral, and the surface has no defects but those named."}, "known_errors": ["Against 87 measured barriers on flat faces, mostly of metals, r²SCAN+rVV10's median error is 26% (0.08 eV), more often too high than too low, which misses our mark of 20%. Between cases that share an adatom or a substrate and differ by over 0.1 eV, it has the right order in 169 of 186 pairs, with a mean error of 47% of the mean difference. The measurements have errors too, and those of different laboratories sometimes differ severalfold. Only 9 of them aren't on metals (Ge(001), Si(001), TiO2(110), graphene), and there the median error is 31% (0.09 eV), or 26% in PBEsol.", "Against 26 measured adsorption energies of metal atoms, nearly all on metals, r²SCAN+rVV10's median error is 26% (0.53 eV; always guessing the measured median gives 15%), and it binds too strongly in 21. That misses our mark of 10%.", "A harder search from other starts, begun on another potential, was made for 19 random cases of this sort (4 slower ones, on the less symmetric faces above all, had not ended, and may do worse). It changed 1 of 18 barriers by over 0.03 eV (+0.12 eV), and 3 more had a value in only one of the searches. Rearranged structures are only met by chance, and it met one over 0.1 eV below the usual search's lowest in 4 of those cases. In one its lowest site was 0.1 eV (3%) lower.", "Thicker or wider slabs of this sort weren't tried with an adatom."], "meanings": "An adsorption energy is from the clean slab and the free atom, and is negative where the atom binds. A barrier for hopping is the highest saddle on the lowest route that was found from the adatom's lowest site to a copy of it, less that site's energy. A structure counts as rearranged, and not as a site, if an atom of the slab has left its place, or if the adatom lies over 2 Å below where it would touch the slab from above (by covalent radii).", "energies_eV": {"barrier for hopping, in the easiest direction": {"r²SCAN+rVV10": 0.629, "rev-vdW-DF2": 0.607, "RPBE": 0.635}, "adsorption energy": {"r²SCAN+rVV10": -4.466, "rev-vdW-DF2": -4.263, "RPBE": -3.721}}, "agreement_between_methods": ["The barrier for hopping spans 0.028 eV among these 3 methods, or 4% of their mean size.", "The adsorption energy spans 0.745 eV among these 3 methods, or 18% of their mean size.", "They agree on the sign of each energy that more than one of them gives."], "rates_per_second": {"about": "At 25, 100, 250 and 400 °C, for crossing one copy of that saddle from the site that its barrier counts from, by transition-state theory with no tunnelling or recrossing. Every method takes r²SCAN+rVV10's prefactors, which treat the adatom alone, on a held slab, as a quantum harmonic oscillator. The prefactors haven't been checked against measurements, and an error of 0.1 eV in a barrier changes a rate 49-fold at 25 °C and 5.6-fold at 400 °C.", "hopping, in the easiest direction": {"prefactor": "1.7e12, 1.7e12, 1.7e12, 1.7e12 (from vibrations of 1.6, 1.6 and 2.7 THz at the site, and 1.4 and 3.1 THz across the saddle)", "r²SCAN+rVV10": "4.0e1, 5.5e3, 1.5e6, 3.4e7", "rev-vdW-DF2": "9.4e1, 1.1e4, 2.4e6, 4.9e7", "RPBE": "3.2e1, 4.6e3, 1.3e6, 3.0e7", "fastest_over_slowest": "3, 2.4, 1.9, 1.6"}}, "routes_in_r²SCAN+rVV10": {"barrier for hopping, in the easiest direction": "Routes of this height span the whole plane. On the corrected potential one of them has 1 move, of 3.8 Å, and advances by (-1.9, -3.2) Å."}, "sites_and_saddles_in_r²SCAN+rVV10": {"lowest site": {"nearest_neighbours_A": "3 Si at 2.88, 3 Co at 3.16, 1 Si at 3.30", "height_over_the_clean_slab's_outermost_atom_A": 1.75, "most_displaced_atom_of_the_slab": "Si, by 0.11 Å", "adatom's_Bader_charge_e": 0.52, "adatom's_Hirshfeld_moment_muB": 0.0, "change_in_the_work_function_eV": -0.62, "atoms_around_the_adatom_A": "Pb 0.00 0.00 0.00; Si -1.96 1.13 -1.77; Si 0.00 -2.27 -1.77; Si 1.97 1.13 -1.77; Co -1.83 -1.06 -2.35; Co 0.00 2.11 -2.36; Co 1.83 -1.06 -2.35; Si 0.00 0.00 -3.30"}, "saddle of the hop": {"energy_over_the_lowest_site_eV": 0.629, "nearest_neighbours_A": "1 Co at 2.70, 2 Si at 2.86", "height_over_the_clean_slab's_outermost_atom_A": 1.99, "most_displaced_atom_of_the_slab": "Si, by 0.05 Å", "adatom's_Bader_charge_e": 0.53, "adatom's_Hirshfeld_moment_muB": 0.0, "change_in_the_work_function_eV": -0.6, "adatom's_rough_share_of_the_motion_along_the_path": 0.95, "atoms_around_the_adatom_A": "Pb 0.00 0.00 0.00; Co 0.00 0.45 -2.66; Si 1.92 -0.65 -2.02; Si -1.92 -0.65 -2.02; Si 0.00 2.62 -1.97; Si 0.00 -1.72 -3.48"}, "other site 1": {"energy_over_the_lowest_site_eV": 0.616, "nearest_neighbours_A": "1 Co at 2.68, 2 Si at 2.96, 1 Si at 2.97", "height_over_the_clean_slab's_outermost_atom_A": 1.99, "most_displaced_atom_of_the_slab": "Si, by 0.03 Å", "adatom's_Bader_charge_e": 0.53, "adatom's_Hirshfeld_moment_muB": 0.0, "change_in_the_work_function_eV": -0.57, "atoms_around_the_adatom_A": "Pb 0.00 0.00 0.00; Co 0.01 0.00 -2.68; Si -1.89 -1.09 -1.99; Si 0.01 2.19 -1.99; Si 1.91 -1.09 -1.99; Si -1.86 1.08 -3.48; Si 0.01 -2.16 -3.48; Si 1.88 1.08 -3.48"}}, "clean_surface": {"work_function_eV": {"r²SCAN+rVV10": 5.36, "rev-vdW-DF2": 5.28, "RPBE": 5.04}}, "free_atom": {"moment_muB": {"r²SCAN+rVV10": 2.0, "rev-vdW-DF2": 2.0, "RPBE": 2.0}, "has_fractional_occupations_in": ["rev-vdW-DF2"]}, "run_times": ["r²SCAN+rVV10 relaxation of a clean slab (81 atoms): 831 s on 16 vCPUs (AMD EPYC).", "search for sites and paths on the learned potential PET-OMat-S v1.0.0 (82 atoms): 74 s on 8 vCPUs (AMD EPYC).", "r²SCAN+rVV10 single points that steer the search in the DFT code, 3 runs (82 atoms): 12 to 15 s each on one H100.", "search for sites and paths on the learned potential PET-MAD-S v1.6.0, corrected to the DFT points so far, 3 runs (82 atoms): 87 to 268 s each on 8 vCPUs (Intel Xeon).", "r²SCAN+rVV10 points that settle a minimum, and its search for lower states, in the DFT code, 2 runs (82 atoms): 46 to 48 s each on one H100.", "r²SCAN+rVV10 points that settle a saddle, and its search for lower states, in the DFT code (82 atoms): 51 s on one H100.", "r²SCAN+rVV10 single point of a clean slab, with the search for lower states, in the DFT code (81 atoms): 349 s on 16 vCPUs (AMD EPYC).", "r²SCAN+rVV10 states of a free atom in the DFT code (1 atoms): 174 s on 8 vCPUs (AMD EPYC).", "r²SCAN+rVV10 single points for the adatom's vibrations in the DFT code, 2 runs (82 atoms): 26 to 37 s each on one H100.", "rev-vdW-DF2 relaxation of a clean slab, 2 runs (81 atoms): 42 to 301 s each on 16 vCPUs (AMD EPYC).", "rev-vdW-DF2 single point of a clean slab, with the search for lower states, in the DFT code (81 atoms): 312 s on 16 vCPUs (AMD EPYC).", "rev-vdW-DF2 states of a free atom in the DFT code (1 atoms): 44 s on 8 vCPUs (AMD EPYC).", "rev-vdW-DF2 points that settle a minimum, and its search for lower states, in the DFT code (82 atoms): 34 s on one H100.", "rev-vdW-DF2 points that settle a saddle, and its search for lower states, in the DFT code (82 atoms): 49 s on one H100.", "RPBE relaxation of a clean slab, 2 runs (81 atoms): 31 to 265 s each on 16 vCPUs (AMD EPYC, Intel Xeon).", "RPBE single point of a clean slab, with the search for lower states, in the DFT code (81 atoms): 216 s on 16 vCPUs (AMD EPYC).", "RPBE states of a free atom in the DFT code (1 atoms): 34 s on 8 vCPUs (AMD EPYC).", "RPBE points that settle a minimum, and its search for lower states, in the DFT code (82 atoms): 32 s on one H100.", "RPBE points that settle a saddle, and its search for lower states, in the DFT code (82 atoms): 39 s on one H100."]}